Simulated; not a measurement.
{"material": "amorphous Si₂₁Sb₁₇Te₆₂", "family": "selector and phase-change alloys", "design": {"base": "Te", "second": "Si", "second_percent": 21, "third": "Sb", "third_percent": 17, "fourth": null, "fourth_percent": 0}, "nominal_atomic_percent": {"Sb": 17.0, "Si": 21.0, "Te": 62.0}, "method": "One cell of this glass, which learned potentials quenched from the melt and DFT then relaxed. One cell's values scatter about the glass's. The melts were cooled under a load, which was chosen to bring six trial glasses near their measured densities. So fast a quench leaves more disorder than a real glass has, and the composition may really crystallise or unmix. VASP then calculated the cells in r²SCAN+rVV10 at one k-point, without spin. A cell counts as relaxed if no force is over 0.15 eV/Å. A learned potential proposes how the ions follow a strain or a field, and directions in which it slides are pinned. That can leave one cell's modulus a fifth too high. The moduli are Voigt's averages, an upper bound. Neighbours are counted within 0.4 Å of the sum of their covalent radii but not across four-membered rings, and their means are over the atoms. The mean bond length averages each kind of bond's median. The formation energy is from the elements' crystals and molecules, whose runs had their own cutoff and k-meshes, with no correction. The electrons' responses are plain r²SCAN's. The spectrum is of independent electrons on a finer mesh, with the empty bands raised by HSE06's shift. Tauc's line is fitted where α is 100,000 to 400,000 per cm. The index is at 1550 nm, from that spectrum alone. The index leaves out the defects' absorption, below the Tauc gap or under 0.25 eV in r²SCAN. A nearly gapless cell's index can be a fifth from the others'.", "check_against_measurements": {"summary": "Against measurements on chalcogenide films and glasses, this method's mean error, and its root-mean-square error in a change, were: density 3% low and 4% (32 cases, and 1 with no value); Young's modulus 14% low and 20% (32 cases); index 7% high and 11% (18 cases); dielectric constant κ 4% high and 24% (8 cases, and 2 with no value); Tauc gap 22% low and 29% (27 cases). Over amorphous materials of all sorts, they were 1% high and 2% for 50 bond lengths, and 1% high and 13% for 53 coordination numbers. Between like materials the Tauc gap did no better than predicting no change. There were too few cases to judge dielectric constant κ. No formation energy or thermal conductivity was compared.", "properties": {"density": {"bar": "met", "least_change_taken_as_resolved": "10%"}, "Young's modulus": {"bar": "missed, with an error in a change of 20%, against a bar of 13% and 44% for predicting no change", "least_change_taken_as_resolved": "22%"}, "refractive index": {"bar": "missed, with an error in a change of 11%, against a bar of 3.5% and 22% for predicting no change", "least_change_taken_as_resolved": "13%"}, "mean bond length": {"bar": "missed, with an error in a change of 2.7% among films, against a bar of 2% and 22% for predicting no change", "least_change_taken_as_resolved": "4%"}, "mean coordination number": {"bar": "missed, with an error in a change of 13% (15% among films), against a bar of 10% and 69% for predicting no change", "least_change_taken_as_resolved": "17%"}}, "failed": {"Tauc gap, between like materials": "an error in a change of 29%, against a bar of 9% and 24% for predicting no change"}}, "atoms_in_the_cell": {"Sb": 18, "Si": 21, "Te": 63}, "density_g_per_cm3": 4.938, "youngs_modulus_gpa": 16.017, "mean_coordination": 2.627, "mean_bond_length_angstrom": 2.67, "formation_energy_ev_per_atom": 0.018, "static_dielectric_constant": 18.054, "refractive_index": 3.579, "tauc_gap_ev": 0.923, "bulk_modulus_gpa": 13.151, "shear_modulus_gpa": 6.174, "electronic_dielectric_constant": 11.245, "hse06_gap_between_levels_at_gamma_ev": 0.91, "failures": [], "structure_from_the_learned_potential": {"cubic_cell_side_angstrom": 15.266, "positions_angstrom": {"Sb": [[10.556, 10.534, 4.038], [7.447, 11.238, 0.436], [3.332, 9.999, 11.598], [12.322, 3.927, 5.929], [7.59, 1.622, 14.636], [14.252, 5.763, 4.802], [11.155, 4.696, 12.225], [3.874, 3.668, 13.63], [0.467, 1.444, 8.577], [6.795, 13.943, 11.823], [10.27, 8.143, 0.629], [12.88, 0.375, 3.353], [9.249, 1.886, 10.69], [3.865, 12.85, 5.487], [8.006, 3.476, 7.428], [8.837, 14.174, 2.182], [1.944, 7.446, 1.052], [11.947, 3.382, 14.753]], "Si": [[1.163, 6.578, 13.063], [2.486, 5.957, 6.858], [12.819, 14.527, 10.007], [1.096, 15.132, 5.26], [11.538, 8.335, 10.799], [7.92, 4.266, 14.751], [5.487, 9.325, 8.392], [15.194, 3.14, 12.612], [6.344, 7.548, 0.84], [2.69, 14.277, 1.701], [0.294, 4.758, 14.266], [5.477, 5.913, 6.317], [11.206, 7.557, 6.982], [3.435, 9.724, 7.312], [1.81, 0.686, 3.146], [3.136, 13.493, 13.276], [13.653, 9.62, 2.364], [3.924, 11.968, 9.965], [8.008, 15.173, 7.696], [11.815, 11.515, 10.293], [5.464, 0.427, 4.221]], "Te": [[3.775, 2.241, 3.287], [7.327, 10.246, 3.339], [5.349, 8.275, 10.64], [6.414, 1.555, 12.023], [3.836, 0.047, 14.899], [9.712, 4.985, 1.086], [10.829, 6.474, 9.247], [7.02, 7.862, 6.959], [13.578, 9.702, 10.228], [10.349, 11.073, 0.788], [3.504, 14.298, 10.876], [12.048, 7.237, 13.015], [4.373, 8.923, 1.547], [13.744, 5.431, 0.553], [2.718, 0.564, 7.07], [13.768, 1.372, 13.535], [0.698, 8.949, 3.146], [9.027, 14.358, 9.927], [10.096, 5.705, 5.639], [12.081, 1.641, 9.65], [1.622, 8.114, 7.846], [13.206, 11.587, 3.883], [10.091, 1.27, 13.335], [4.065, 10.081, 4.953], [3.659, 6.443, 13.197], [4.265, 4.898, 8.302], [11.906, 7.867, 3.073], [7.581, 1.335, 2.908], [11.492, 2.814, 3.484], [2.039, 3.701, 0.475], [9.623, 1.369, 6.454], [7.696, 13.062, 6.268], [3.642, 6.534, 4.694], [5.847, 5.066, 0.779], [11.262, 15.035, 1.021], [10.189, 9.848, 6.898], [2.169, 2.499, 11.645], [8.166, 7.668, 2.7], [6.253, 11.737, 8.927], [2.19, 11.783, 8.154], [8.626, 13.197, 13.732], [0.696, 4.273, 6.52], [0.831, 8.862, 14.123], [6.08, 1.417, 8.167], [7.495, 8.725, 14.184], [13.951, 4.232, 10.686], [0.044, 14.455, 10.224], [8.157, 5.223, 12.463], [14.141, 0.568, 6.299], [13.233, 10.079, 15.224], [12.086, 13.292, 12.077], [15.06, 1.593, 1.943], [12.065, 12.902, 8.184], [4.617, 11.494, 13.647], [0.352, 6.49, 10.687], [9.756, 10.145, 10.825], [6.759, 4.204, 5.0], [4.862, 13.419, 2.777], [1.09, 12.422, 1.041], [13.629, 7.931, 6.474], [0.697, 13.042, 13.594], [1.141, 12.655, 4.715], [10.054, 13.504, 4.724]]}}, "structure_relaxed_by_dft": {"cubic_cell_side_angstrom": 15.381, "positions_angstrom": {"Sb": [[10.67, 10.653, 4.056], [7.395, 11.095, 0.513], [3.093, 10.237, 11.569], [12.405, 4.039, 5.979], [7.686, 1.609, 14.778], [14.344, 5.872, 4.813], [11.267, 4.681, 12.242], [3.848, 3.449, 13.862], [0.528, 1.542, 8.578], [6.79, 14.09, 11.894], [10.685, 8.438, 0.551], [12.925, 0.417, 3.434], [9.233, 1.881, 10.868], [3.968, 12.996, 5.507], [8.024, 3.491, 7.583], [8.808, 14.317, 2.39], [2.053, 7.464, 0.994], [12.029, 3.437, 14.82]], "Si": [[1.329, 6.52, 13.016], [2.432, 6.148, 6.944], [12.96, 14.682, 10.087], [1.115, 15.268, 5.275], [11.637, 8.393, 10.868], [8.021, 4.257, 14.848], [5.426, 9.466, 8.527], [15.286, 3.157, 12.617], [6.484, 7.474, 0.825], [2.674, 14.308, 1.727], [0.295, 4.795, 14.235], [5.49, 6.049, 6.522], [11.278, 7.658, 7.016], [3.454, 9.882, 7.322], [1.755, 0.642, 3.119], [3.115, 13.534, 13.392], [13.847, 9.698, 2.424], [3.959, 12.163, 10.025], [8.106, 15.262, 7.799], [11.958, 11.619, 10.436], [5.363, 0.422, 4.213]], "Te": [[3.733, 2.205, 3.107], [7.466, 10.155, 3.382], [5.098, 8.428, 10.763], [6.448, 1.58, 12.187], [3.833, 15.333, 15.036], [9.794, 5.02, 1.052], [10.852, 6.6, 9.28], [7.041, 7.965, 7.218], [13.686, 9.774, 10.292], [10.267, 11.237, 0.684], [3.473, 14.451, 11.003], [12.229, 7.208, 13.02], [4.505, 8.897, 1.497], [13.851, 5.516, 0.398], [2.778, 0.636, 7.034], [13.889, 1.408, 13.636], [0.841, 9.036, 3.066], [9.094, 14.448, 10.038], [10.175, 5.79, 5.68], [12.117, 1.644, 9.817], [1.559, 8.346, 7.867], [13.394, 11.662, 3.95], [10.179, 1.22, 13.436], [4.172, 10.227, 4.972], [3.803, 6.208, 13.268], [4.154, 5.08, 8.457], [12.032, 8.037, 3.169], [7.559, 1.359, 3.069], [11.574, 2.885, 3.526], [1.881, 3.652, 0.437], [9.667, 1.418, 6.556], [7.815, 13.124, 6.364], [3.719, 6.709, 4.838], [5.907, 4.999, 0.708], [11.229, 15.121, 1.178], [10.249, 9.943, 6.9], [2.182, 2.517, 11.716], [8.328, 7.571, 2.643], [6.319, 11.85, 9.055], [2.296, 12.014, 8.121], [8.425, 13.363, 13.946], [0.702, 4.406, 6.523], [1.064, 8.796, 14.101], [6.171, 1.396, 8.321], [7.643, 8.656, 14.295], [14.066, 4.219, 10.632], [0.084, 14.645, 10.195], [8.316, 5.172, 12.523], [14.296, 0.668, 6.325], [13.289, 10.037, 0.03], [12.332, 13.406, 12.185], [15.085, 1.413, 1.847], [12.126, 13.035, 8.32], [4.527, 11.48, 13.684], [0.434, 6.456, 10.651], [9.912, 10.256, 11.053], [6.717, 4.287, 5.213], [4.89, 13.484, 2.766], [1.202, 12.368, 0.99], [13.734, 7.967, 6.586], [0.666, 13.136, 13.738], [1.217, 12.781, 4.728], [10.133, 13.671, 4.866]]}}, "run_times": ["melt and quench on a learned NEP in LAMMPS, and an anneal on PET-MAD-S 1.6, 6 runs (98 to 105 atoms): 900 to 1,447 s each on 4 vCPUs (AMD EPYC).", "r²SCAN+rVV10 relaxation in VASP, 6 runs (98 to 105 atoms): 490 to 1,465 s each on 16 vCPUs (AMD EPYC, Intel Xeon).", "r²SCAN response to a field in VASP, 4 runs (98 to 105 atoms): 916 to 3,485 s each on 16 vCPUs (AMD EPYC, Intel Xeon).", "r²SCAN+rVV10 force constants in VASP, 4 runs (98 to 105 atoms): 399 to 815 s each on 16 vCPUs (AMD EPYC).", "r²SCAN+rVV10 elastic constants in VASP, 6 runs (98 to 105 atoms): 664 to 1,486 s each on 16 vCPUs (AMD EPYC, Intel Xeon).", "HSE06 levels in VASP, 4 runs (98 to 105 atoms): 164 to 279 s each on 16 vCPUs (AMD EPYC, Intel Xeon).", "r²SCAN optical spectrum in VASP, 4 runs (98 to 105 atoms): 438 to 724 s each on 16 vCPUs (AMD EPYC, Intel Xeon)."]}